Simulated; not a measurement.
{"formula": "Rb3NaCr2O8", "space_group": "P-3m1", "property": "band gap", "method": {"name": "HSE06, without phonons or spin–orbit coupling, but for the values that name the coupling", "program": "dft", "known_error": "We have no test on chromates, and in our tests on 35 oxides of other early transition metals with wide gaps, HSE06 lay 1.0 eV above the measured edge of absorption on average."}, "notes": ["The chromate ion also absorbs light below this gap, by an excitation within the ion, so the gap is no edge of absorption."], "structure": {"cell": {"a": 5.952, "c": 7.759}, "sites": [["Rb", "1a", 0, 0, 0], ["Rb", "2d", "1/3", "2/3", 0.3324], ["Na", "1b", 0, 0, 0.5], ["Cr", "2d", "1/3", "2/3", 0.767], ["O", "2d", "1/3", "2/3", 0.9758], ["O", "6i", 0.1833, 0.8167, 0.6929]], "relaxed_in": "r²SCAN", "starting_structure": "a calculated one, made by putting other elements into a structure from the Materials Project or the Crystallography Open Database and relaxing it with the learned potential PET-OMat"}, "values": {"band_gap_eV": 4.54, "gap_type": "direct", "valence_top_at": "M", "conduction_bottom_at": "M", "least_direct_gap_eV": 4.54, "band_gap_with_spin_orbit_eV": 4.54}, "ground_state": {"method": "r²SCAN", "program": "dft", "energy_above_hull_meV_per_atom": 0, "band_gap_eV": 3.36, "magnetic_order": "none"}, "notes_on_the_results": {"notes": ["Spin–orbit coupling doesn't change the gap in r²SCAN on this structure, and so is taken not to change HSE06's."]}, "run_times": {"this_property": ["HSE06 single point with band energies (14 atoms, 36 k-points, bands at 3 k-points): 16 s on 16 vCPUs (AMD EPYC).", "r²SCAN+SOC single point with band energies (14 atoms, 36 k-points, with a search for the band edges over many further k-points): 9 s on 16 vCPUs (AMD EPYC).", "Together these used 6.7 vCPU-minutes.", "Of these, the runs added for a study of the band edges with spin–orbit coupling (methods run: r²SCAN+SOC) used 2.4 vCPU-minutes.", "A calculation may also rest on runs that weren't added for it."]}}